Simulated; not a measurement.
{"material": "amorphous Si₆₀C₄₀ at 2.644 g/cm³", "nominal_atomic_percent": {"C": 40.0, "Si": 60.0}, "how_its_cells_were_made": "Learned potentials (NEPs) cooled 6 melts of about 100 atoms (starting temperature 3400 to 3800 K) at 30 to 510 K/ps, at the stated density. Of several coolings of each, the amorphous one of lowest energy was annealed by the learned potential PET-MAD. The amorphous ones were 5 from the NEP fitted to PBEsol. VASP, in r²SCAN+rVV10 without spin, then relaxed each glass's atoms at 0 K. Springs hindered gas molecules from forming while it was hot. The density is an input. So fast a quench leaves far more dangling bonds than a real film has, and the composition may really crystallise or unmix.", "remarks": ["Some of these results are doubtful; see the notes after them."], "cell": "Number 3 of 5. One cell's values scatter about the glass's.", "atoms_in_the_cell": {"C": 40, "Si": 60}, "structure": {"method": "A learned potential's quench, last relaxed in r²SCAN+rVV10 by our DFT code.", "cubic_cell_side_angstrom": 11.079, "positions_angstrom": {"C": [[2.23, 10.35, 10.63], [2.39, 8.49, 6.9], [2.7, 10.89, 2.53], [6.88, 10.18, 3.6], [5.55, 7.93, 7.63], [8.38, 9.23, 0.77], [3.4, 8.28, 1.62], [6.33, 1.49, 5.59], [8.34, 5.43, 4.93], [7.86, 5.77, 8.03], [3.07, 0.18, 5.56], [4.34, 10.53, 8.36], [10.48, 7.3, 6.31], [8.57, 8.46, 8.8], [7.6, 10.85, 7.62], [7.72, 8.45, 5.86], [5.97, 2.09, 8.84], [8.43, 2.87, 7.3], [5.06, 4.94, 9.15], [5.83, 4.35, 6.25], [3.91, 2.44, 7.19], [10.27, 0.17, 2.18], [0.95, 9.25, 4.17], [4.37, 5.62, 0.91], [1.48, 6.09, 0.36], [4.98, 5.88, 3.79], [1.46, 0.1, 8.2], [0.51, 8.13, 9.23], [7.93, 3.74, 10.45], [7.39, 5.42, 1.86], [4.31, 8.7, 4.62], [10.21, 10.82, 10.1], [3.5, 7.69, 9.74], [0.31, 8.72, 1.13], [9.56, 6.32, 10.68], [9.43, 8.41, 3.51], [9.16, 0.43, 5.0], [10.52, 9.86, 6.82], [6.09, 8.05, 2.01], [6.6, 6.83, 10.39]], "Si": [[1.74, 4.6, 10.29], [6.83, 2.15, 10.61], [1.22, 5.72, 2.25], [7.43, 0.53, 4.42], [6.11, 6.41, 1.05], [0.74, 10.0, 9.5], [3.73, 5.08, 2.61], [4.23, 1.32, 8.69], [8.79, 4.89, 0.81], [10.06, 10.05, 0.8], [2.08, 1.03, 9.76], [5.17, 9.36, 0.89], [0.16, 0.55, 6.95], [10.23, 8.32, 7.94], [6.92, 5.17, 9.56], [4.85, 2.36, 0.84], [2.1, 7.5, 8.48], [2.83, 9.97, 4.18], [1.63, 1.47, 5.27], [4.4, 5.44, 5.57], [3.17, 6.96, 0.38], [4.03, 7.72, 6.23], [9.67, 2.08, 6.05], [1.73, 5.12, 7.96], [9.9, 4.24, 4.78], [2.65, 3.56, 6.36], [5.2, 3.6, 7.87], [6.92, 5.16, 3.56], [0.14, 7.29, 10.92], [0.65, 8.66, 5.9], [8.46, 10.3, 9.2], [4.22, 0.25, 1.57], [5.85, 9.86, 7.43], [4.61, 7.72, 3.09], [4.47, 1.36, 5.77], [8.72, 10.1, 6.27], [5.1, 6.96, 9.18], [9.0, 7.37, 5.05], [3.82, 9.56, 9.97], [10.78, 1.59, 10.35], [2.82, 10.34, 7.25], [0.14, 8.01, 2.87], [6.09, 9.37, 5.07], [10.95, 1.8, 1.71], [5.96, 3.18, 4.73], [10.25, 10.34, 3.77], [8.26, 7.73, 10.51], [7.11, 1.55, 7.4], [10.51, 4.06, 2.39], [1.96, 1.52, 2.89], [9.59, 5.46, 8.84], [7.75, 8.87, 2.51], [7.4, 7.59, 7.54], [4.06, 2.78, 3.09], [9.25, 3.19, 9.12], [10.88, 5.54, 6.75], [7.66, 4.65, 6.59], [4.1, 4.33, 10.7], [2.04, 9.57, 1.27], [7.17, 10.56, 11.07]]}}, "density": {"method": "It's an input.", "g_per_cm3": 2.64}, "pressure": {"method": "The static pressure at that density, in r²SCAN+rVV10 by our DFT code.", "known_error": "It was within 1.5 GPa of VASP's in 19 films. It depends on the quench, and isn't a prediction of a deposited film's stress.", "gpa": -6.5}, "thermal_conductivity": {"method": "Calculated by the harmonic theory of Allen and Feldman, in r²SCAN+rVV10 without spin, by our plane-wave PAW DFT code. That relaxed the cell's atoms again at its volume, to 0.003 eV/Å, and found its force constants by perturbation theory, at 500 eV and the k-point (¼, ¼, ¼). They were interpolated to 4×4×4 wavevectors. The long-ranged forces of the Born charges are left out in this cell, where the filled and empty levels at that k-point, which may be a defect's, lie within 0.5 eV, and the levels there are smeared by 0.05 eV. A mode's diffusivity sums its couplings to the others by the heat flux, and we gave that sum's delta function a Gaussian's standard deviation of 1.5 meV, which is four spacings of the lower half of the modes. The modes have Bose–Einstein statistics, and the structure is frozen at every temperature. Anharmonicity, the long free paths of sound waves, any electrons' heat and a film's interfaces are left out.", "known_error": "It failed its check, and can read far too low. For 17 films of silicon nitride, silicon and carbon at room temperature, it gave a median 0.7 of the measured value, and 0.4 to 1.0 for eight in ten. It told them apart no better than one constant does. Hydrogenated silicon came out at a third of the measured value, and a bulk diamond-like carbon at under a tenth. Three carbon films read 0.8 to 1.5 at room temperature, and 0.4 to 0.9 at 100 K.", "cautions": ["Some of these results are doubtful; see the notes after them."], "at_300_k_w_per_m_k": 1.05, "along_x_y_and_z_at_300_k_w_per_m_k": [1.03, 0.926, 1.18], "by_temperature_w_per_m_k": {"100 K": 0.464, "150 K": 0.71, "200 K": 0.871, "250 K": 0.976, "300 K": 1.05, "400 K": 1.13, "500 K": 1.17, "600 K": 1.2}, "notes_on_the_results": {"cautions": ["In this cell, halving or doubling the Gaussian changes the value at 100 K by 19%."]}}, "notes_on_the_results": {"remarks": ["1 of the 6 melts ended with crystallites or stacked layers, and is left out."]}, "run_times": ["r²SCAN+rVV10 relaxation, perturbation theory and Allen–Feldman sums in our DFT code (100 atoms): 446 s on 16 vCPUs (AMD EPYC)."]}